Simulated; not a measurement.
{"formula": "SmMoO4Cl", "space_group": "C2/m", "property": "orbital make-up of the electronic states", "method": {"name": "r²SCAN, with Löwdin's projections of the states", "program": "our DFT code", "known_error": "In our tests on 61 crystals, our DFT code and VASP agreed within 0.05 eV on a centre and 1 point on a share nine times in ten, but another choice of orbitals often changes a share by 10 to 60% of itself, and typically moves a centre by 0.1 eV, or by 0.3 for an early metal's d and 0.7 for a metal's p."}, "notes": ["Our DFT code projects the states on free atoms' orbitals, made orthogonal by Löwdin's method, and our own script averages over energy, so counts and shares are approximate.", "A shell's centre is the mean energy of the middle 80% of its filled states, over all its element's atoms, and its marks are the means around their 10% and 90% points. Its count includes its share of the bonds, so a formally empty shell has one too.", "What a shell has below the lowest energy that is counted, as in the 2s bands of N, O and F, is left out, so its count can be short.", "Energies are from the valence-band top, and states are counted down to −12 eV. A shell may have gaps between its marks, so its centre is a mean and needn't be a level. Weight in a distant band can pull a mark far out, and the centre too.", "The shares of the highest filled and the lowest empty state are means over any states that are degenerate with them. Those within 0.3 eV can differ, since a flatter band nearby can outweigh that state.", "The rest of the states lies in shells that aren't named, such as most elements' outer s, or in no orbital, as between the atoms. Most metals' empty p shells aren't projected on, so their neighbours' counts and shares take in part of that weight.", "The d shell of Sm is wide enough to take in part of the neighbours' states, so its weight in the filled states can be too high.", "The remaining notes are on the crystal's structure and ground state.", "Sm is calculated as trivalent, with its 4f electrons held in the core, so their moment and levels are left out. Its PAW file is pslibrary's, regenerated with an added f projector that was set by agreement with VASP.", "Sm's empty 4f level may really lie below the conduction band, and narrow the gap.", "The gap in r²SCAN is usually too narrow, unless a real 4f level lies inside it."], "structure": {"cell": {"a": 10.383, "b": 7.38, "c": 6.918, "beta": 106.84}, "sites": [["Sm", "4i", 0.2229, 0, 0.1125], ["Mo", "4i", 0.3626, 0, 0.7324], ["O", "4i", 0.2947, 0, 0.4709], ["O", "4i", 0.4617, 0, 0.2053], ["O", "8j", 0.1969, 0.3142, 0.1513], ["Cl", "4i", 0.0104, 0, 0.7621]], "relaxed_in": "r²SCAN", "starting_structure": "a calculated one from the Materials Project"}, "values": {"filled_shells": {"Sm 5d": {"electrons_per_atom": 1.1, "centre_eV": -3.02, "lower_mark_eV": -4.9, "upper_mark_eV": -1.0}, "Mo 4d": {"electrons_per_atom": 3.4, "centre_eV": -4.47, "lower_mark_eV": -5.1, "upper_mark_eV": -3.5}, "O 2p": {"electrons_per_atom": 4.7, "centre_eV": -2.78, "lower_mark_eV": -4.8, "upper_mark_eV": -1.2}, "Cl 3p": {"electrons_per_atom": 5.5, "centre_eV": -0.94, "lower_mark_eV": -2.2, "upper_mark_eV": -0.3}}, "shares_within_0.3_eV_of_the_valence_band_top_percent": {"Cl 3p": 92, "Sm 5d": 4, "O 2p": 2, "the rest": 1}, "shares_within_0.3_eV_of_the_conduction_band_bottom_percent": {"Mo 4d": 51, "O 2p": 25, "Sm 5d": 19, "Cl 3p": 2, "the rest": 4}, "shares_of_the_highest_filled_state_percent": {"Cl 3p": 93, "Sm 5d": 4, "O 2p": 2, "the rest": 1}, "shares_of_the_lowest_empty_state_percent": {"Mo 4d": 50, "Sm 5d": 23, "O 2p": 21, "Cl 3p": 3, "the rest": 3}}, "ground_state": {"method": "r²SCAN", "program": "our DFT code", "energy_above_hull_meV_per_atom": 0, "magnetic_order_without_4f_moments": "none"}, "run_times": {"this_property": ["Our DFT code, r²SCAN single point with density of states (14 atoms, 100 k-points, 900-point k-mesh for the density of states): 35 s on 16 vCPUs (AMD EPYC)."]}}